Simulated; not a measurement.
{"step": "H2O* + O* → 2 OH*", "face": "tetragonal MoSi₂(110)", "about": "Part of a network of reactions for the thermal atomic layer deposition of MoSi2 on itself. The slab was cut from the crystal at rev-vdW-DF2's lattice (a = 3.215, c = 7.867 Å), and is 6.8 Å thick, with its lowest 50% of atoms held and Mo and Si outermost. In rev-vdW-DF2 its surface energy is 8% above that of the lowest face that was tried, (112), at chemical potentials midway between those of the film's equilibria with its two neighbouring solids. In rev-vdW-DF2's tests of this slab with Cl, CO and an adatom, a finer k-mesh than the energies' moved an energy of adsorption by up to 0.005 eV (0.2%), a wider cell (where the site was the same) by 0.007 eV (0.3%), and more held layers by 0.04 eV (2.1%), where the percentages are of those energies' mean size. The film is taken to be this form of the crystal, though it may grow in another, or be amorphous.", "method": "Plane-wave PAW DFT in our DFT code. rev-vdW-DF2 made the structures and vibrations, from starts that learned potentials proposed, and r²SCAN+rVV10, optB88-vdW and RPBE are single points on those structures. optB88-vdW is close kin to rev-vdW-DF2, so their agreement shows little, and RPBE has no dispersion, so it binds large fragments too weakly. A star marks what is adsorbed. Each fragment is alone in its cell on a clean face, where a film that grows is crowded and rough. Energies are electronic, with no zero-point energy unless they say so. The slab is Mo28Si56, with its lowest 42 atoms held, in a cell of 1.25 nm² by 22.5 Å, with a dipole correction. Its k-mesh is 2×2 shifted for structures and 3×3 for energies, which are extrapolated from a Gaussian smearing of 0.2 eV. Each energy had a search for lower electronic states. rev-vdW-DF2's also tested for a magnet, and the other methods have spin only where it found one. Wavenumbers are with the slab held still, so by the reduced mass the stretch of a bond to one of its atoms is too low, by up to about half where that atom is much the lighter. Reactants and products are each at their lowest found, and apart, from runs that aren't among those timed here. Atoms count as bonded within 1.22 times the sum of their covalent radii plus 0.1 Å, and hollows of different stacking aren't told apart.", "search": "The learned potential PET-MAD began 18 scans and 40 guesses with the bonds half made, and refined the lowest, which it also tried at 24 other places. Another learned potential climbed from 32 copies of the lowest tops. DFT tried 3 of the lowest paths, and a lower one may exist. Moves between sites and conformers are taken to be faster than the step. One calculator jumped between all these structures, which is the likely cause of any warning on its trajectory's energy.", "known_errors": ["Against 15 barriers of small molecules on Ru, Rh, Ir and NiAl, derived from measurements (three are those of functionals that match molecular beams, one of them RPBE), the mean absolute error was 0.41 eV (46% of the mean size) in rev-vdW-DF2, 0.50 (55%) in r²SCAN+rVV10, 0.35 (39%) in optB88-vdW and 0.16 (18%) in RPBE. On average rev-vdW-DF2 put the 7 from the gas 0.56 eV (77%) too low, the 5 splittings on the surface 0.29 eV (31%) too low and the 3 recombinations 0.28 eV (22%) too high. In rev-vdW-DF2, 29 differences between them of over 0.2 eV (0.87 on average) were 58% off, and 86% had the right sign. So rev-vdW-DF2 missed our pass mark (0.2 eV and 25%, with differences under 50% off and 85% right in sign). RPBE met it. Trends between faces are barely tested. No measured case had a halogen, a precursor or a large ligand, or was on Mo or a silicide.", "A random 162 steps were searched again on PET-MAD alone, about three times as hard and from another seed. In rev-vdW-DF2 its top was over 0.1 eV lower (about 14% of a typical barrier) in 24, and that much higher in 11. Only 10 of the lower ones were converged saddles that lead to the products, and those were at most 0.5 eV lower.", "As a test of the program alone, VASP made r²SCAN+rVV10 single points on the same structures for 1099 steps of smaller fragments without spin. Its barriers differed from our DFT code's by a mean 0.004 eV (0.6% of their mean size), and by at most 0.03."], "outcome": "The top is a saddle that was converged on DFT's forces, with a negative curvature along its mode. DFT relaxations from its two sides gave the structures before and after it. Those could stop at 0.05 eV/Å, so either may be a shelf and no true minimum.", "top_above_the_reactants_eV": {"rev-vdW-DF2": 0.27, "r²SCAN+rVV10": 0.3, "optB88-vdW": 0.27, "RPBE": 0.34, "range": "0.07 eV, 24% of their mean size (0.03 eV without RPBE)"}, "reaction_energy_eV": {"rev-vdW-DF2": 0.01, "r²SCAN+rVV10": 0.01, "optB88-vdW": 0.0, "RPBE": 0.09, "range": "0.09 eV, of values near zero (0.01 eV without RPBE)", "signs": "too near zero to tell"}, "rates": {"about": "By transition-state theory, at kT/h over the highest in free energy of the top and the two sides, with no tunnelling, diffusion or count of equivalent paths. Where two fragments meet, a constant is per site, and is to be multiplied by both coverages. The adsorbate's atoms vibrate harmonically on a rigid slab, with imaginary modes and those under 50 cm⁻¹ raised to that, which understates the entropy of what is loosely bound.", "°C": [200, 300, 400], "forward": {"rev-vdW-DF2_zero_point_change_to_the_top_eV": -0.09, "rev-vdW-DF2_prefactor_over_the_top_at_300_°C_per_s": "4.8e+11", "log10_rate_constant_per_s": {"rev-vdW-DF2": [9.8, 10.1, 10.3], "r²SCAN+rVV10": [9.4, 9.8, 10.0], "optB88-vdW": [9.8, 10.1, 10.3], "RPBE": [9.0, 9.4, 9.7], "range": [0.8, 0.7, 0.6], "range_without_RPBE": [0.4, 0.3, 0.3]}}, "backward": {"rev-vdW-DF2_zero_point_change_to_the_top_eV": -0.11, "rev-vdW-DF2_prefactor_over_the_top_at_300_°C_per_s": "9.4e+12", "log10_rate_constant_per_s": {"rev-vdW-DF2": [11.5, 11.8, 12.0], "r²SCAN+rVV10": [11.1, 11.5, 11.7], "optB88-vdW": [11.4, 11.7, 11.9], "RPBE": [11.5, 11.8, 12.0], "range": [0.4, 0.3, 0.3], "range_without_RPBE": [0.4, 0.3, 0.3]}}}, "in_rev-vdW-DF2": {"apart": {"H2O*": "O to 1 Mo", "O*": "O to 1 Mo and 2 Si", "OH*": "O to 1 Mo and 1 Si"}, "along_the_path": {"before": {"eV_against_the_top_on_the_structures_mesh": -0.44, "parting_O1–H2_Å": 0.99, "forming_H2–O4_Å": 1.86, "bonded": "O to 1 Mo; O to 1 Mo and 2 Si"}, "top": {"eV_against_the_top_on_the_structures_mesh": 0.0, "parting_O1–H2_Å": 1.3, "forming_H2–O4_Å": 1.16, "bonded": "O to 1 Mo; O to 1 Mo and 1 Si"}, "after": {"eV_against_the_top_on_the_structures_mesh": -0.06, "parting_O1–H2_Å": 1.77, "forming_H2–O4_Å": 1.01, "bonded": "O to 1 Mo; O to 1 Mo and 1 Si"}}, "at_the_top": {"bonds_to_the_slab_Å": {"O1–Mo(s)": [2.17], "O4–Si(s)": [1.71], "O4–Mo(s)": [2.33]}, "own_bonds_Å": {"O1–H3": 0.97, "H2–O4": 1.16}, "bader_charge_e": -1.4, "bader_charges_e": {"O1": -1.15, "H2": 0.61, "H3": 0.54, "O4": -1.4}, "work_function_eV": {"clean": 4.45, "with_it": 4.45}, "d_band_centre_of_the_bonded_atoms_when_clean_eV": -0.11, "largest_move_of_a_slab_atom_Å": 0.23, "wavenumbers_cm-1": "689i 136 185 237 406 458 608 681 732 1392 1467 3661", "structure_Å": "O1 0.00 0.00 2.04; H2 0.12 -1.29 1.91; H3 0.68 0.35 2.65; O4 0.38 -2.32 1.44; Mo(s) 0.21 0.66 -0.01; Si(s) 1.21 -1.85 0.02; Mo(s) -0.61 -3.81 -0.05"}}, "notes_on_the_results": {"doubts": ["The minimum just before the top, with the reactants side by side, lies 0.19 eV below them apart, so the barrier from there is that much higher."]}, "run_times": ["a search for a fragment's poses with the learned potential PET-MAD (87 atoms): 142 s on 16 vCPUs (Intel Xeon).", "a search for a step's saddles with the learned potential PET-MAD (88 atoms): 1,371 s on 16 vCPUs (Intel Xeon).", "rev-vdW-DF2 search for a saddle and its ends in our DFT code, with the learned potential PET-MAD choosing the steps, 2 runs (88 atoms): 434 to 685 s each on 16 vCPUs (AMD EPYC, Intel Xeon).", "rev-vdW-DF2 relaxation of a slab in our DFT code (84 atoms): 23 s on 16 vCPUs (AMD EPYC).", "rev-vdW-DF2 single point on a slab in our DFT code, with a search for lower electronic states, 3 runs (84 to 88 atoms): 35 to 324 s each on 16 vCPUs (AMD EPYC, Intel Xeon).", "r²SCAN+rVV10 single point on a slab in our DFT code, with a search for lower electronic states, 2 runs (84 to 88 atoms): 231 to 251 s each on 16 vCPUs (Intel Xeon).", "optB88-vdW single point on a slab in our DFT code, with a search for lower electronic states, 2 runs (84 to 88 atoms): 61 to 63 s each on 16 vCPUs (Intel Xeon).", "RPBE single point on a slab in our DFT code, with a search for lower electronic states, 2 runs (84 to 88 atoms): 51 to 101 s each on 16 vCPUs (Intel Xeon).", "searches for saddles and their ends with a learned potential, and not DFT (88 atoms): 21 s on one shared H100.", "rev-vdW-DF2 force constants of an adsorbate by finite differences in our DFT code (88 atoms): 301 s on 16 vCPUs (AMD EPYC)."]}